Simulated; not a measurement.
{"formula": "KTlO2", "space_group": "R-3m", "property": "band gap under pressure", "method": {"name": "r²SCAN, from cells of slightly less and more volume with the shape and atoms relaxed, at 0 K", "program": "dft", "known_error": "In our tests of r²SCAN on nine mostly stiff crystals without moments, the gap's dE/d ln V was on average 1.0 eV from the measured one and its dE/dP 7 meV per GPa, though a soft crystal's error per GPa can be many times that."}, "notes": ["The slopes leave out spin–orbit coupling, which can change them.", "The remaining notes are on the crystal's structure and ground state.", "The gap in r²SCAN is typically 20 to 30% too narrow, by our tests."], "structure": {"cell": {"a": 3.449, "c": 18.302}, "sites": [["K", "3a", 0, 0, 0], ["Tl", "3b", 0, 0, 0.5], ["O", "6c", 0, 0, 0.232]], "relaxed_in": "r²SCAN", "starting_structure": "a calculated one from the Materials Project"}, "values": {"gap_slope_with_pressure_meV_per_GPa": 39.0, "gap_slope_with_log_volume_eV": -3.3, "least_direct_gap_slope_with_log_volume_eV": -3.81, "hydrostatic_bulk_modulus_GPa": 84.8}, "ground_state": {"method": "r²SCAN", "program": "dft", "energy_above_hull_meV_per_atom": 0, "band_gap_eV": 1.3, "band_gap_with_spin_orbit_eV": 1.25, "magnetic_order": "none"}, "notes_on_the_results": {"notes": ["With 2% less and more volume (steps of 0.02 in ln V), and the shape and atoms relaxed, the pressure changes by +1.78 and −1.61 GPa, which is a bulk modulus of 84.8 GPa. Each 1% of volume changes a by 0.29% and c by 0.43%.", "The r²SCAN gap changes by +67 meV when squeezed and by −65 meV when stretched, so dE/d ln V is −3.30 eV and dE/dP is 39.0 meV per GPa.", "The least direct gap changes by +77 meV when squeezed and by −75 meV when stretched, so its dE/d ln V is −3.81 eV and its dE/dP is 45.0 meV per GPa."]}, "run_times": {"this_property": ["r²SCAN relaxation in a fixed cell, 5 runs (4 atoms, 722 k-points): from 6 s (1 step) to 11 s (3 steps) on 4 vCPUs (AMD EPYC), summing to 43 s.", "r²SCAN single point with band energies, 3 runs (4 atoms, 196 k-points, bands at 56 k-points): 5 to 6 s each on 4 vCPUs (AMD EPYC), summing to 16 s.", "Together these used 3.9 vCPU-minutes."]}}